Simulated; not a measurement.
{"formula": "Mg6Au5As", "space_group": "Immm", "property": "Bader charges", "method": {"name": "r²SCAN, with Bader's analysis of the density", "program": "our DFT code", "known_error": "In our tests on over 100 crystals, our DFT code's and VASP's mean charges of an element differed by 0.01 e in the median, and by about 0.3 e at most, in perchlorates, where our DFT code's match a calculation with all the electrons."}, "notes": ["Sites are numbered by element in the order of the structure's list, and are given only where an element's atoms differ by 0.05 e or more.", "A Bader charge is not an oxidation state: in a salt it's usually smaller, and in an alloy it also counts how the atoms share the space.", "Our own script averages the atoms' charges, and gives any maximum of the density on a bond between two like atoms of a non-metal or metalloid to those atoms.", "Electrons between the atoms, as in an electride, count as an atom's unless the density has a maximum there.", "The values leave out spin–orbit coupling."], "structure": {"cell": {"a": 4.634, "b": 6.563, "c": 14.024}, "sites": [["Mg", "4g", 0, 0.2497, 0], ["Mg", "8l", 0, 0.2484, 0.3331], ["Au", "2b", 0, 0.5, 0.5], ["Au", "4i", 0, 0, 0.1629], ["Au", "4j", 0.5, 0, 0.3254], ["As", "2c", 0.5, 0.5, 0]], "relaxed_in": "r²SCAN", "starting_structure": "a calculated one from the Alexandria database"}, "values": {"mean_charges_e": {"Mg": 1.62, "Au": -1.62, "As": -1.63}, "charges_of_unlike_sites_e": {"Au1": -1.57, "Au2": -1.62, "Au3": -1.65}, "mean_basin_volumes_Å3": {"Mg": 5.8, "Au": 29.7, "As": 29.9}}, "ground_state": {"method": "r²SCAN", "program": "our DFT code", "energy_above_hull_meV_per_atom": 80, "magnetic_order": "none"}, "run_times": {"this_property": ["Our DFT code, r²SCAN single point with Bader charges (12 atoms, 432 k-points): 20 s on 16 vCPUs (Intel Xeon)."]}}